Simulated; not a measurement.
{"formula": "V12ZnGe3", "space_group": "Pmmm", "property": "relaxed structure and formation energy", "method": {"name": "r²SCAN", "program": "dft", "known_error": "On magnetic metals in our tests, it missed measured formation enthalpies by 0.08 eV per atom and volumes by 2% on average. Its competing phases and elements may have used any of our builds. Put on one zero, their energies agreed within 0.13 meV per atom in nine of ten, but about one magnetic run in fifty ended in another state."}, "notes": ["A learned potential took the relaxation's first steps, and DFT finished it. No distortion of lower symmetry was looked for, except any that an order of spins or orbitals brings, so the crystal may be unstable against one.", "The hull is built from a list of measured and predicted phases of these elements, in the same method. Most of those were relaxed by a learned potential and then loosely by DFT, which in a few left the potential's cell as it was.", "In our tests the cohesive energies of 22 transition metals missed by 0.4 eV per atom on average, and a compound carries its elements' errors in proportion.", "The states at the Fermi level are averaged over about 0.1 eV.", "A label such as V1 counts that element's sites, in the structure's order.", "The formation energy is relative to bcc V, hcp Zn and diamond Ge.", "Our list of phases has no other structure of this formula, so none was compared.", "r²SCAN can give a metal moments that are too large, or that the real one lacks, and can choose the wrong order."], "caution": "Some of these results are doubtful; see the notes after them.", "structure": {"cell": {"a": 4.751, "b": 4.758, "c": 9.535}, "sites": [["V", "2i", 0.2494, 0, 0], ["V", "2j", 0.252, 0, 0.5], ["V", "2r", 0, 0.5, 0.1244], ["V", "2r", 0, 0.5, 0.372], ["V", "4v", 0.5, 0.2493, 0.2537], ["Zn", "1f", 0.5, 0.5, 0], ["Ge", "1h", 0.5, 0.5, 0.5], ["Ge", "2q", 0, 0, 0.2529]], "relaxed_in": "r²SCAN", "before_relaxation": {"source": "a calculated one from the Alexandria database", "space_group": "Pmmm", "cell": {"a": 4.769, "b": 4.773, "c": 9.492}, "sites": [["V", "2i", 0.2506, 0, 0], ["V", "2j", 0.2517, 0, 0.5], ["V", "2r", 0, 0.5, 0.1226], ["V", "2r", 0, 0.5, 0.3715], ["V", "4v", 0.5, 0.2468, 0.2515], ["Zn", "1f", 0.5, 0.5, 0], ["Ge", "1h", 0.5, 0.5, 0.5], ["Ge", "2q", 0, 0, 0.2508]]}}, "values": {"formation_energy_eV_per_atom": -0.284, "energy_above_hull_meV_per_atom": 19, "cohesive_energy_eV_per_atom": 4.61, "band_gap_eV": 0.0, "states_at_fermi_level_per_eV_per_atom": 1.01, "unenhanced_sommerfeld_coefficient_mJ_per_K2_per_mol_of_atoms": 2.37, "density_g_per_cm3": 6.89, "volume_Å3_per_atom": 13.47, "magnetic_order": "antiferromagnetic", "kind_of_order_is_decided_in_this_method": true, "net_moment_μB_per_formula_unit": 0.0, "dimensions_of_bonding": 3, "is_polar": false, "nearest_neighbours_Å": {"V–V": 2.36, "V–Ge": 2.63, "V–Zn": 2.66}, "neighbours": {"V1 and V3": "10 V (2 at 2.36 to 2.38 and 8 at 2.91 to 2.95 Å), 2 Zn at 2.66 Å and 2 Ge at 2.68 to 2.69 Å", "V2 and V4": "10 V (2 at 2.36 to 2.44 and 8 at 2.88 to 2.93 Å) and 4 Ge at 2.64 to 2.67 Å", "V5": "10 V (2 at 2.37 to 2.39 and 8 at 2.88 to 2.95 Å), 3 Ge (1 at 2.63 and 2 at 2.66 Å) and 1 Zn at 2.70 Å", "Zn": "12 V (8 at 2.66 and 4 at 2.70 Å) [icosahedron]", "Ge1 and Ge2": "12 V at 2.63 to 2.69 Å [icosahedron]"}, "lowest_mixture_of_other_formulas": [{"formula": "V3Ge", "space_group": "Pm-3n", "share_of_atoms": 0.594, "formation_energy_eV_per_atom": -0.384, "structure_is_from": "the Materials Project"}, {"formula": "V7Ge", "space_group": "Pm-3", "share_of_atoms": 0.312, "formation_energy_eV_per_atom": -0.205, "structure_is_by_analogy": true}, {"formula": "VZn2", "space_group": "I4/mmm", "share_of_atoms": 0.094, "formation_energy_eV_per_atom": -0.12, "structure_is_from": "Alexandria"}], "energy_above_that_mixture_meV_per_atom": 19}, "notes_on_the_results": {"notes": ["In its magnetic order, a distortion shifts atoms by up to 0.07 Å, which is averaged out in the structure that is given."]}, "run_times": {"relaxation_and_ground_state": ["The learned potential PET-OMat, first guess at the structure, which DFT may not use (16 atoms): 9 s on 4 vCPUs (AMD EPYC).", "r²SCAN single point, 3 runs (16 atoms): from 17 s (144 k-points, light settings) to 34 s (48 k-points, spin-polarised) on 4 vCPUs (AMD EPYC), summing to 80 s.", "r²SCAN single point, 58 runs (spin-polarised): from 12 s (16 atoms, 144 k-points, light settings) to 98 s (32 atoms, 224 k-points) on 16 vCPUs (AMD EPYC), summing to 25 min.", "r²SCAN relaxation, 5 runs (spin-polarised): from 31 s (16 atoms, 180 k-points, 6 steps) to 2.5 min (16 atoms, 180 k-points, 9 steps) on 16 vCPUs (AMD EPYC), summing to 7.3 min.", "r²SCAN single point with band energies (16 atoms, 448 k-points, bands at 303 k-points, spin-polarised): 2.2 min on 16 vCPUs (AMD EPYC).", "Together these used 9.4 vCPU-hours."]}}